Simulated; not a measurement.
{"formula": "ScPS4", "space_group": "P-1", "property": "Seebeck coefficient against doping and temperature", "of": {"carriers": "holes"}, "method": {"name": "Boltzmann equation at a constant relaxation time, on r²SCAN's bands with spin–orbit coupling and without rVV10", "program": "The DFT code and BoltzTraP2 26.3.1"}, "notes": ["BoltzTraP2 interpolated the bands from 373 k-points that symmetry leaves distinct, and misses further points near the edges by about 1 meV.", "Each mass is that of one parabolic band with as many holes and the same conductivity or Seebeck coefficient.", "The values without an axis are for grains of all orientations side by side. In so low a symmetry the axes are the conductivity's principal ones, which are found anew at each doping and temperature.", "While one sign of carrier conducts, the coefficient depends on how the relaxation time changes with energy, and not on its length. The second set of values has scattering in proportion to the density of states, which in doped crystals missed measurements by more, nearly always falling short, and sometimes had the wrong sign.", "The highest power factor is sought among the dopings of 10¹⁷ to 10²¹ per cm³ that give the coefficient the carriers' own sign, and leave the Fermi level within 0.5 eV of the gap.", "Doping only moves the Fermi level in the static crystal's bands, which is crude at 10²¹ per cm³. Phonon drag and polarons are left out, and whether the crystal can be so doped or so heated isn't calculated.", "The remaining notes are on the crystal's structure and ground state.", "The gap in r²SCAN+rVV10 is typically 20 to 30% too narrow, by our tests."], "caution": "Some of these results are doubtful; see the notes after them.", "values": {"net_doping_per_cm3": [1e+18, 1e+19, 1e+20, 1e+21], "seebeck_coefficient_microvolt_per_K": {"300 K": [601, 403, 213, 78], "600 K": [703, 505, 310, 136], "900 K": [757, 559, 362, 175]}, "seebeck_coefficient_with_scattering_by_density_of_states_microvolt_per_K": {"300 K": [537, 340, 153, 5], "600 K": [631, 433, 238, 69], "900 K": [692, 494, 298, 119]}, "seebeck_coefficient_by_axis_microvolt_per_K": {"best conducting": {"300 K": [606, 408, 219, 88], "600 K": [714, 516, 321, 148], "900 K": [768, 570, 373, 184]}, "second": {"300 K": [593, 395, 205, 67], "600 K": [688, 490, 295, 120], "900 K": [742, 544, 347, 160]}, "third": {"300 K": [605, 407, 217, 71], "600 K": [699, 501, 305, 126], "900 K": [752, 554, 356, 169]}}, "conductivity_over_relaxation_time_1e18_per_ohm_m_s": {"300 K": [0.019, 0.18, 1.8, 13], "600 K": [0.013, 0.13, 1.3, 10], "900 K": [0.0099, 0.099, 0.97, 8.3]}, "conductivity_over_relaxation_time_by_axis_1e18_per_ohm_m_s": {"best conducting": {"300 K": [0.025, 0.25, 2.5, 19], "600 K": [0.019, 0.19, 1.9, 16], "900 K": [0.015, 0.15, 1.5, 13]}, "second": {"300 K": [0.02, 0.2, 1.9, 12], "600 K": [0.013, 0.13, 1.3, 9.2], "900 K": [0.0092, 0.091, 0.89, 7.3]}, "third": {"300 K": [0.01, 0.1, 0.98, 7.1], "600 K": [0.0072, 0.072, 0.7, 5.4], "900 K": [0.0053, 0.053, 0.52, 4.3]}}, "fermi_level_below_the_valence_band_top_eV": {"300 K": [-0.12, -0.06, 0.01, 0.12], "600 K": [-0.3, -0.18, -0.06, 0.09], "900 K": [-0.51, -0.34, -0.15, 0.05]}, "conductivity_mass_in_electron_masses": {"300 K": [1.5, 1.5, 1.6, 2.2], "600 K": [2.1, 2.1, 2.2, 2.8], "900 K": [2.8, 2.9, 2.9, 3.4]}, "seebeck_mass_in_electron_masses": {"300 K": [2.3, 2.3, 2.3, 2.7], "600 K": [2.5, 2.5, 2.6, 2.7], "900 K": [2.6, 2.6, 2.6, 2.6]}, "highest_power_factor_over_relaxation_time_1e10_W_per_m_K2_s": {"300 K": 9.1, "600 K": 19, "900 K": 25}, "doping_at_that_power_factor_per_cm3": {"300 K": 3e+20, "600 K": 6e+20, "900 K": 1e+21}, "seebeck_coefficient_at_that_power_factor_microvolt_per_K": {"300 K": 147, "600 K": 167, "900 K": 178}, "gap_of_these_bands_eV": 2.01}, "structure": {"cell": {"a": 6.199, "b": 6.452, "c": 6.679, "alpha": 85.72, "beta": 88.61, "gamma": 81.59}, "sites": [["Sc", "2i", 0.2055, 0.1967, 0.0648], ["P", "2i", 0.3095, 0.7653, 0.8086], ["S", "2i", 0.0836, 0.0285, 0.745], ["S", "2i", 0.1162, 0.5366, 0.7827], ["S", "2i", 0.403, 0.7817, 0.0998], ["S", "2i", 0.4229, 0.2612, 0.3677]], "relaxed_in": "r²SCAN+rVV10", "starting_structure": "a calculated one from the Materials Project"}, "ground_state": {"method": "r²SCAN+rVV10", "program": "dft", "energy_above_hull_meV_per_atom": 0, "magnetic_order": "none"}, "notes_on_the_results": {"notes": ["The bands have a gap of 2.01 eV, against a gap of 2.01 eV without spin–orbit coupling.", "Within 0.3 eV of their top, the valence bands have maxima at a point near k = (−0.35, 0.08, 0.15) (2 valleys). Here k is in the reciprocal axes of the conventional cell. Valleys with a barrier of under 15 meV between them count as one."], "on_the_method": {"known_error": "In our only tests with gaps over 1 eV in r²SCAN, on three oxides and TiCoSb, whose gaps reach 2.2 eV, it fell short of all 14 measured coefficients, typically by a third."}}, "run_times": {"this_property": ["r²SCAN single point, 2 runs (12 atoms): 9 s (150 k-points) and 13 s (36 k-points) on 4 vCPUs (AMD EPYC).", "r²SCAN single point with band energies, 2 runs (12 atoms, 36 k-points): 10 s (bands at 15 k-points) and 14 s (bands at 148 k-points) on 4 vCPUs.", "r²SCAN single point with band energies (12 atoms, 36 k-points, bands at 52 k-points): 27 s on 16 vCPUs (Intel Xeon).", "r²SCAN+SOC single point with band energies, 3 runs (12 atoms, 36 k-points): from 13 s (bands at 34 k-points) to 64 s (bands at 303 k-points) on 16 vCPUs (AMD EPYC), summing to 97 s.", "BoltzTraP2, band interpolation and Boltzmann transport (12 atoms, 12 bands, 373 irreducible k-points): 6 s on 4 vCPUs (Intel Xeon).", "BoltzTraP2, band interpolation and search for valleys (12 atoms, 12 bands, 373 irreducible k-points): 3 s on 4 vCPUs (Intel Xeon).", "Together these used 37 vCPU-minutes."]}}